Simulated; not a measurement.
{"formula": "KPd2Se3", "space_group": "R-3m", "property": "refractive index and optical absorption", "method": {"name": "r²SCAN+rVV10 by independent particles, moved to HSE06's gap, without excitons, local fields, phonons or spin–orbit coupling", "program": "dft", "known_error": "In our tests on 54 crystals with direct gaps over 1.2 eV, it missed the refractive index measured below the gap by 3% on average, while Abbe numbers were about a quarter too high, and absorption near the edge was often only half the measured."}, "notes": ["The onsets share the error of HSE06's gap. In our tests on nine compounds of Pd, Pt or Ir without moments, none an oxide, fluoride or chloride, HSE06 missed the measured gap by 0.3 eV on average, either way.", "Coordinates of k are in the reciprocal axes of the conventional cell."], "caution": "Some of these results are doubtful; see the notes after them.", "values": {"refractive_index_at_long_wavelengths": 3.31, "electronic_permittivity": 11.0, "refractive_index_at_589_nm": 3.61, "refractive_index_at_589_nm_by_polarisation": {"across c": 3.92, "along c": 3.05}, "birefringence_at_long_wavelengths": 0.735, "birefringence_at_589_nm": 0.873, "abbe_number": null, "onset_of_direct_absorption_at_1_per_μm_eV": 1.23, "onset_above_band_gap_eV": 0.03, "onset_of_direct_absorption_at_10_per_μm_eV": 1.65, "direct_absorption_at_589_nm_per_μm": 35, "efficiency_of_an_ideal_solar_cell_0.5_μm_thick_by_direct_absorption_percent": 32.0}, "structure": {"cell": {"a": 7.286, "c": 19.276}, "sites": [["K", "6c", 0, 0, 0.2005], ["Pd", "3a", 0, 0, 0], ["Pd", "9e", 0.5, 0, 0], ["Se", "18h", 0.1629, 0.8371, 0.5991]], "relaxed_in": "r²SCAN+rVV10", "starting_structure": "a calculated one, made by putting other elements into a structure from the Materials Project or the Crystallography Open Database and relaxing it with the learned potential PET-OMat"}, "ground_state": {"method": "r²SCAN+rVV10", "program": "dft", "energy_above_hull_meV_per_atom": 0, "magnetic_order": "none"}, "notes_on_the_results": {"notes": ["Every transition is moved up by 0.44 eV, which makes the least direct gap 1.20 eV, as in HSE06. That is also its band gap.", "The transition across r²SCAN+rVV10's least direct gap, at the zone-boundary point k = (0, 0.5, 1), is weak: its Kane energy 2|p|²/m is 0.48 eV, as a mean over polarisations (0.24 across c and 0.97 along c). The first transition at that point whose mean Kane energy is 1 eV or more lies 0.47 eV higher.", "The polarisations' onsets lie close together: their spread, from where one reaches 1 per μm to where all do, is 0.06 eV.", "Up to 8 eV, the mean ε₂, smoothed by 0.1 eV, has peaks of 15 at 2.8 eV, 5.7 at 5.6 eV and 5.4 at 6.7 eV.", "Light of 589 nm lies above the direct gap, so the index there is the real part of a complex one, which we haven't tested and which can change fast with the wavelength. The mean index doesn't rise from 656 nm to 486, where it is 4.08 and 3.47, so it has no Abbe number.", "Sunlight (AM1.5G) offers 40.2 mA/cm² above the band gap of 1.20 eV, of which a film 500 nm thick on a mirror, with no reflection at its front, absorbs 38.5. With only the radiative loss of a perfect absorber with that gap, a film's efficiency would be 32.0%.", "Spin–orbit coupling, which is left out, narrows the least direct gap by 0.13 eV, and may move the onsets by as much.", "The remaining notes are on the crystal's structure and ground state.", "At its size, the gap in r²SCAN+rVV10 is typically 20 to 40% too narrow, by our tests, and can be under half the real one."]}, "run_times": {"this_property": ["HSE06 single point with band energies (12 atoms, 4×4×4 k-mesh, bands at 2 k-points): 67 s on 16 vCPUs (Intel Xeon).", "HSE06 single point (12 atoms, 4×4×4 k-mesh): 60 s on 16 vCPUs (Intel Xeon).", "r²SCAN+rVV10 single point with independent-particle optics (12 atoms, 5×5×5 k-mesh, 168 bands, k·p interpolation between the k-points): 48 s on 4 vCPUs (Intel Xeon).", "r²SCAN+rVV10 single point with independent-particle optics (12 atoms, 5×5×5 k-mesh, 1 k-point for the optics, 39 empty bands): 25 s on 4 vCPUs (Intel Xeon).", "Together these used 39 vCPU-minutes."]}}